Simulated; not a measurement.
{"formula": "Pd4InSi", "space_group": "Pnma", "property": "electric field gradients and quadrupole couplings", "method": {"name": "r²SCAN", "program": "our DFT code", "known_error": "In our tests on 74 crystals, 83 quadrupole couplings of various elements lay typically 10% from the measured ones, and within 25% four times in five, though small ones can be far off."}, "notes": ["The gradients are for atoms at rest. Vzz is the tensor's principal value of largest size. A coupling is the size of eQVzz/h, for the isotope's tabulated quadrupole moment Q (Stone, IAEA, INDC(NDS)-0833, 2021). A site's number counts its element's sites in the structure's order.", "Spin–orbit coupling is left out, which can move the gradients at and beside In. In our tests it moved some heavy elements' by next to nothing, and Bi's in Bi₂Se₃ by over half."], "caution": "Some of these results are doubtful; see the notes after them.", "values": {"sites": {"Pd1": {"Vzz_1e21_V_per_m2": -5.48, "asymmetry": 0.79, "isotope": "105Pd", "quadrupole_coupling_size_MHz": 87.5, "highest_NQR_line_MHz": 24.0}, "Pd2": {"Vzz_1e21_V_per_m2": 2.3, "asymmetry": 0.94, "isotope": "105Pd", "quadrupole_coupling_size_MHz": 36.8, "highest_NQR_line_MHz": 9.82}, "Pd3": {"Vzz_1e21_V_per_m2": -6.04, "asymmetry": 0.07, "isotope": "105Pd", "quadrupole_coupling_size_MHz": 96.4, "highest_NQR_line_MHz": 28.9}, "Pd4": {"Vzz_1e21_V_per_m2": -3.55, "asymmetry": 0.11, "isotope": "105Pd", "quadrupole_coupling_size_MHz": 56.6, "highest_NQR_line_MHz": 16.9}, "In": {"Vzz_1e21_V_per_m2": 9.69, "asymmetry": 0.77, "Vzz_axis": "along b", "isotope": "115In", "quadrupole_coupling_size_MHz": 181, "highest_NQR_line_MHz": 28.7}, "Si": {"Vzz_1e21_V_per_m2": 0.94, "asymmetry": 0.19}}}, "structure": {"cell": {"a": 6.852, "b": 3.461, "c": 15.864}, "sites": [["Pd", "4c", 0.002, 0.25, 0.065], ["Pd", "4c", 0.0614, 0.25, 0.7969], ["Pd", "4c", 0.1261, 0.25, 0.355], ["Pd", "4c", 0.1351, 0.25, 0.5448], ["In", "4c", 0.2536, 0.25, 0.1907], ["Si", "4c", 0.2483, 0.25, 0.9448]], "relaxed_in": "r²SCAN", "starting_structure": "a calculated one from the Alexandria database"}, "ground_state": {"method": "r²SCAN", "program": "our DFT code", "energy_above_hull_meV_per_atom": 13, "magnetic_order": "none"}, "notes_on_the_results": {"notes": ["By Löwdin's projections, In's p orbital along the axis of Vzz holds 0.64 electrons, and the two across it 0.75 each on average. These counts move charge from anions to cations, so they compare only between sites with like neighbours, and to about 0.03 electron. In our tests an imbalance of under 0.2 electron followed the gradient poorly.", "The gradient at Pd1, Pd2, Pd3 and Pd4 is what is left of large parts that cancel. In our repeats of gradients over 0.3 × 10²¹ V/m² that passed our other checks, our DFT code's and VASP's sizes differed by over a quarter at 3 of 36 sites of Pd and 12 of 55 of Pt.", "At Pd1, Pd2, Pd3, Pd4 and Si, a coarser mesh of k-points may change the gradient by up to a quarter, or by 0.04 × 10²¹ V/m² where it is small.", "Where the asymmetry is near 1, Vzz's sign and axis say little."]}, "run_times": {"this_property": ["Our DFT code, r²SCAN single point with electric field gradients, 2 runs (24 atoms): 31 s (224 k-points) and 74 s (504 k-points) on 16 vCPUs (Intel Xeon).", "Our DFT code, r²SCAN single point (24 atoms, 224 k-points): 48 s on 16 vCPUs (Intel Xeon).", "Together these used 41 vCPU-minutes."]}}